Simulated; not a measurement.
{"formula": "Sn3N4", "space_group": "Fd-3m", "property": "relaxed structure and ground state", "method": {"name": "rVV10", "program": "VASP 6.6.1", "in_general": "The crystal is relaxed with density functional theory in VASP, a plane-wave PAW code, using rVV10, a nonlocal van der Waals functional, with spin. DFT starts from a learned potential's guess (PET-MAD or PET-OMat) where that lies near the starting structure, and from the starting structure too where the guess goes far. A few collinear magnetic orders are tried wherever a moment survives, and the relaxation keeps the starting symmetry unless such an order lowers it. All this is at 0 K, for perfectly ordered crystals, without zero-point energy, spin–orbit coupling or a Hubbard U. VASP gives the energies, forces and stresses, and our own optimiser moves the atoms and the cell, with the stress corrected for the finite cutoff."}, "values": {"volume_Å3_per_atom": 13.93, "density_g_per_cm3": 7.02, "formation_energy_eV_per_atom": 0.179, "band_gap_eV": 0.0, "magnetic_order": "none"}, "structure": {"origin_choice": 2, "cell": {"a": 9.206}, "sites": [["Sn", "8a", 0.125, 0.125, 0.125], ["Sn", "16d", 0.5, 0.5, 0.5], ["N", "32e", 0.2592, 0.2592, 0.2592]], "relaxed_in": "rVV10", "starting_structure": "a calculated one from the Materials Project", "before_relaxation": {"space_group": "Fd-3m", "origin_choice": 2, "cell": {"a": 9.048}, "sites": [["Sn", "8a", 0.125, 0.125, 0.125], ["Sn", "16d", 0.5, 0.5, 0.5], ["N", "32e", 0.259, 0.259, 0.259]]}}, "notes_on_the_results": {"notes": ["Relaxed Sn₃N₄: space group Fd-3m, 14 atoms in the primitive cell, 13.93 Å³ per atom, 7.02 g/cm³", "Neighbours: Sn1 has 4 N at 2.14 Å [SnN₄ tetrahedron]. Sn2 has 6 N at 2.22 Å [SnN₆ octahedron, angles 86 to 94°]. N has 4 Sn (1 at 2.14 and 3 at 2.22 Å). The shortest Sn–Sn distance is 3.25 Å.", "Formation energy: 0.179 eV per atom, from grey Sn (space group Fd-3m) and N₂ molecules.", "Magnetism: no moments survive from a start with parallel spins.", "Band gap (rVV10): none, or under 0.05 eV, as the valence and conduction bands touch or nearly do. The density of states at the Fermi level, averaged over about 0.1 eV, is under 0.02 per eV per atom."]}, "run_times": {"this_calculation": ["VASP, rVV10 single point, 2 runs (14 atoms): 69 s (3×3×3 k-mesh, spin-polarised, light settings) and 78 s (6×6×6 k-mesh) on 16 vCPUs (AMD EPYC).", "The learned potential PET-OMat, finite-difference Hessian to precondition DFT's relaxation (14 atoms): 9 s on 4 vCPUs (Intel Xeon).", "VASP, rVV10 relaxation (14 atoms, 5×5×5 k-mesh, 3 steps): 97 s on 16 vCPUs (AMD EPYC).", "VASP, rVV10 single point with band energies (14 atoms, 6×6×6 k-mesh, bands at 123 k-points): 6.5 min on 16 vCPUs (AMD EPYC).", "Together these used 2.8 vCPU-hours."]}}